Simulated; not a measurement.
{"formula": "Ti5Au", "space_group": "Cmmm", "property": "electric field gradients and quadrupole couplings", "method": {"name": "r²SCAN", "program": "dft", "known_error": "These runs use the DFT code's usual PAW data, as the ground state did."}, "notes": ["The gradients are for atoms at rest. Vzz is the tensor's principal value of largest size. A coupling is the size of eQVzz/h, for the isotope's tabulated quadrupole moment Q (Stone, IAEA, INDC(NDS)-0833, 2021). A site's number counts its element's sites in the structure's order.", "Spin–orbit coupling is left out, which can move the gradients at and beside Au. In our tests it moved some heavy elements' by next to nothing, and Bi's in Bi₂Se₃ by over half.", "The gradients are those of the magnetic state, whose order, uneven filling of the orbitals or slight distortion can give a site a gradient or an asymmetry that the structure's symmetry forbids. Where it makes a site's atoms differ, the largest is given. An NQR line leaves out the hyperfine field of that order, which would split it.", "The remaining notes are on the crystal's structure and ground state.", "r²SCAN can give a metal moments that are too large, or that the real one lacks, and can choose the wrong order."], "caution": "Some of these results are doubtful; see the notes after them.", "structure": {"cell": {"a": 4.164, "b": 11.919, "c": 4.138}, "sites": [["Ti", "2a", 0, 0, 0], ["Ti", "4i", 0, 0.3263, 0], ["Ti", "4j", 0, 0.1669, 0.5], ["Au", "2c", 0.5, 0, 0.5]], "relaxed_in": "r²SCAN", "starting_structure": "a calculated one from the Alexandria database"}, "values": {"sites": {"Ti1": {"Vzz_1e21_V_per_m2": -1.77, "asymmetry": 0.02, "isotope": "49Ti", "quadrupole_coupling_size_MHz": 10.6, "highest_NQR_line_MHz": 2.26}, "Ti2": {"Vzz_1e21_V_per_m2": 0.75, "asymmetry": 0.37, "isotope": "49Ti", "quadrupole_coupling_size_MHz": 4.47, "highest_NQR_line_MHz": 0.944}, "Ti3": {"Vzz_1e21_V_per_m2": -0.53, "asymmetry": 0.61, "isotope": "49Ti", "quadrupole_coupling_size_MHz": 3.19, "highest_NQR_line_MHz": 0.657}, "Au": {"Vzz_1e21_V_per_m2": 6.78, "asymmetry": 0.7, "Vzz_axis": "along b", "isotope": "197Au", "quadrupole_coupling_size_MHz": 89.6, "highest_NQR_line_MHz": 48.3}}}, "ground_state": {"method": "r²SCAN", "program": "dft", "energy_above_hull_meV_per_atom": 69, "magnetic_order": "antiferromagnetic"}, "notes_on_the_results": {"notes": ["By Löwdin's projections in the DFT code, Au's d orbitals hold 9.51 electrons, and dxy + dx²−y² − (dxz + dyz)/2 − dz² is −0.03, with z along the axis of Vzz. These counts move charge from anions to cations, so they compare only between sites with like neighbours, and to about 0.03 electron. A positive imbalance makes Vzz more positive, but uneven p orbitals, which aren't counted, often outweigh it.", "The gradient at Au is less sure than the known error says. Those of linear gold(I) were 11 to 38% too small, and those of square-planar gold(III) up to 1.9 mm/s off, most of all where the measured one is near zero.", "At Ti1, Ti2 and Ti3, a coarser mesh of k-points may change the gradient by up to a quarter, or by 0.04 × 10²¹ V/m² where it is small."]}, "run_times": {"this_property": ["r²SCAN single point with electric field gradients (12 atoms, 968 k-points, spin-polarised): 2.0 min on 16 vCPUs (Intel Xeon).", "r²SCAN single point with electric field gradients on a coarser k-mesh as a check (12 atoms, 420 k-points, spin-polarised): 64 s on 16 vCPUs (Intel Xeon).", "r²SCAN single point (12 atoms, 420 k-points, spin-polarised): 39 s on 16 vCPUs (Intel Xeon).", "Together these used 60 vCPU-minutes."]}}